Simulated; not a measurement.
{"formula": "Cu2CdSnSe4", "space_group": "I-42m", "property": "phonon-limited electrical resistivity", "method": {"name": "An attempt at harmonic phonons and their coupling to the electrons by linear response in r²SCAN, without spin–orbit coupling", "program": "dft", "known_error": "In our tests, several metals that have been made had an imaginary phonon in PBEsol, and of the 48 that didn't, three had one in r²SCAN."}, "notes": ["The remaining notes are on the crystal's structure and ground state.", "r²SCAN puts Cu's and Ag's filled d levels too high, so such a compound's gap is typically 0.6 to 1.1 eV too narrow, and can close."], "structure": {"cell": {"a": 5.853, "c": 11.467}, "sites": [["Cu", "4d", 0, 0.5, 0.25], ["Cd", "2a", 0, 0, 0], ["Sn", "2b", 0, 0, 0.5], ["Se", "8i", 0.2441, 0.2441, 0.3595]], "relaxed_in": "r²SCAN", "starting_structure": "a measured one from the Crystallography Open Database"}, "values": {"resistivity_300K_microohm_cm": null}, "ground_state": {"method": "r²SCAN", "program": "dft", "energy_above_hull_meV_per_atom": 7, "magnetic_order": "none"}, "notes_on_the_results": {"notes": ["No value is given. Its phonons are real at the calculated wavevectors but come out imaginary between them, as they do in a crystal that is nearly unstable, or on a mesh that is too coarse. One such is 1.4i meV, at q = (0.08, 0, 0) in the reciprocal axes of the cell that is given, which may be a real instability or the interpolation's fault. There were 2 runs, in which the phonons' mesh, the k-points and the Fermi surface's mesh stood for supercells of the following widths. At 11, 34 and 92 Å, some phonons came out imaginary between the calculated wavevectors. At 16, 33 and 98 Å, the run couldn't be completed."]}, "run_times": {"this_property": ["r²SCAN single point, 2 runs (8 atoms): 12 s (75 k-points) and 20 s (432 k-points) on 4 vCPUs (AMD EPYC).", "r²SCAN relaxation (8 atoms, 200 k-points, 2 steps): 15 s on 4 vCPUs (AMD EPYC).", "r²SCAN DFPT electron–phonon coupling with its ground state, Boltzmann resistivity and Eliashberg equations, stopped early after an imaginary phonon (8 atoms, 243 k-points, 9-point q-mesh): 53 min on 60 vCPUs (Intel Xeon).", "r²SCAN DFPT electron–phonon coupling with its ground state, Boltzmann resistivity and Eliashberg equations, stopped by an error (8 atoms, 128 k-points, 16-point q-mesh): 2.1 h on 60 vCPUs (Intel Xeon).", "Together these used 177 vCPU-hours."]}}